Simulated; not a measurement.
{"formula": "LiAcI4", "space_group": "C2/m", "property": "effective masses", "method": {"name": "r²SCAN+rVV10 without spin–orbit coupling or phonons, as the bare bands' conductivity masses, averaged over each edge's carriers at 300 K", "program": "The DFT code and BoltzTraP2 26.3.1", "known_error": "In our tests against HSE06 with spin–orbit coupling, r²SCAN's mean masses were 8% off for the electrons of 12 semiconductors and 13% off for the holes of nine, which were mostly too light."}, "notes": ["The layers lie in the bc plane.", "A carrier's mass is the harmonic mean over directions.", "The distance to the next band is the least at one k-point, among the states within 0.1 eV of the edge.", "Spin–orbit coupling on its heavy atoms can change the masses markedly.", "Values are capped at 50 mₑ. A heavier mass is only rough, and the interpolation's noise can make it far too light.", "Coordinates of k are in the reciprocal axes of the conventional cell.", "The remaining notes are on the crystal's structure and ground state.", "The gap of a halide in r²SCAN+rVV10 is typically 25 to 35% too narrow, by our tests.", "With spin–orbit coupling a gap in r²SCAN+rVV10 is usually too narrow, so it needn't be nearer the real one than the gap without."], "values": {"electron_mass_mₑ": 0.97, "electron_masses_by_direction_mₑ": {"along b": 0.4, "along a": 1.8, "normal to the ab plane": "over 50"}, "electron_mass_within_layers_mₑ": 0.75, "electron_density_of_states_mass_mₑ": 2.7, "effective_density_of_conduction_states_at_300_K_per_cm3": 1.1e+20, "conduction_bottom_at": "zone-boundary point k = (1, 0, 0)", "distance_to_the_next_conduction_band_eV": 1.42, "hole_mass_mₑ": 1.4, "hole_masses_by_direction_mₑ": {"at 4° from a": 0.58, "at 4° from the normal to the ab plane": 3.7, "along b": 9.3}, "hole_mass_within_layers_mₑ": 3.2, "hole_density_of_states_mass_mₑ": 3.1, "effective_density_of_valence_states_at_300_K_per_cm3": 1.4e+20, "valence_top_at": "Γ", "distance_to_the_next_valence_band_eV": 0.25}, "structure": {"cell": {"a": 15.978, "b": 4.658, "c": 7.694, "beta": 118.49}, "sites": [["Li", "2a", 0, 0, 0], ["Ac", "2d", 0, 0.5, 0.5], ["I", "4i", 0.132, 0, 0.4502], ["I", "4i", 0.3778, 0, 0.0269]], "relaxed_in": "r²SCAN+rVV10", "starting_structure": "a calculated one from the Alexandria database"}, "ground_state": {"method": "r²SCAN+rVV10", "program": "dft", "energy_above_hull_meV_per_atom": 101, "magnetic_order": "none"}, "notes_on_the_results": {"notes": ["Electrons, whose edge lies at the zone-boundary point k = (1, 0, 0): 0.40 mₑ along b, 1.82 along a and 270 normal to the ab plane, with a harmonic mean of 0.97. Within the layers the mass runs from 0.40 mₑ along b to 7.67 along c, with a harmonic mean of 0.75. Their density-of-states mass, with all bands and valleys, is 2.67 mₑ. At the edge's own wavevector, the next band lies 1.57 eV higher. Among the states within 0.1 eV of the edge, that vertical distance falls to about 1.42 eV."]}, "run_times": {"this_property": ["r²SCAN+rVV10 single point with band energies, 2 runs (6 atoms, 45 k-points): 35 s (bands at 1 k-point) and 52 s (bands at 64 k-points) on 4 vCPUs (Intel Xeon).", "r²SCAN+rVV10 single point with band energies, 4 runs (6 atoms, 45 k-points): from 14 s (bands at 289 k-points) to 35 s (bands at 254 k-points) on 16 vCPUs, summing to 78 s.", "BoltzTraP2, band interpolation and Boltzmann transport (6 atoms, 4 bands, 567 irreducible k-points): 10 s on 4 vCPUs (AMD EPYC).", "Together these used 27 vCPU-minutes."]}}